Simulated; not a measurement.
{"material": "amorphous Tm₀.₉Ta₀.₁O₁.₆ on GaN", "family": "amorphous insulators on GaN and silicon carbide", "design": {"channel": "GaN", "host": "Tm", "guest": "Ta", "share": 0.1, "nitrogen": 0}, "what": "one cell of amorphous Tm₀.₉Ta₀.₁O₁.₆", "formula": "Ta4Tm34O61", "method": "Quenched from the melt with the learned potential PET-MAD, which also gave the vibrations, and relaxed with its cell in r²SCAN (our DFT code). The gap with vibrations is from one snapshot, so its difference from the gap at rest is noisy. A gap is at Γ. It passes over one filled level for every 20 anions, and up to as many empty ones that are spread over fewer than ten atoms. The optical permittivity is from r²SCAN in VASP.", "check_against_measurements": {"summary": "Barriers for holes were compared with 18 photoemission values from three groups, mostly of simple oxides on GaN. A change of insulator within one group's values was 0.63 eV off, against 1.03 eV for predicting no change, but among the metal oxides alone it was hardly better than predicting no change. Barriers for electrons failed the same check (1.6 eV off, no better than no change), and oxynitrides, the interface's own dipole and the other properties are unchecked.", "properties": {"barrier for holes": {"bar": "missed, with an error in a change of 0.63 eV, where 0.5 was allowed and predicting no change gives 1.03", "least_change_taken_as_resolved": "0.65 eV"}}, "failed": {"barrier for electrons": "an error in a change of 1.63 eV, against a bar of 0.50 and 1.60 for predicting no change"}}, "known_limit": "Against 12 measured cases on GaN and SiC, ten of this method's conduction edges were within about 0.8 eV, as often high as low. MgO's was about 3 eV too low, and that of an oxide of Al and Ti 1.5 eV too high. So a change in the barrier for electrons between insulators was no better than predicting none. Where our DFT code holds a lanthanide's 4f shell in the core, it uses pslibrary's PAW files with an added f projector. That projector was set by agreement with VASP, so a repeat in VASP isn't wholly independent.", "caveats": ["The learned potential treated Tm as Lu. DFT has Tm with its 4f shell in the core, so the edges leave out any 4f levels.", "By our own rule, a cell is partly crystallised if its cations' strongest Bragg peak is over half a perfect crystal's. Glassy ones have 0.15 to 0.4 of it, and some lie between.", "The hybrid's gaps of these glasses can miss those of real films by about 2 eV either way. Silica's is 9.9 eV against a measured 8.9 (Afanas'ev and Stesmans, 2000), and MgO's barriers on GaN are 2.3 eV for holes and 0.1 for electrons, against a measured 1.2 and 2.8 (Supardan and colleagues, 2019)."], "quench_ps": 14.7, "partly_crystallised": true, "density_g_cm3": 8.842, "optical_permittivity_zz": 3.789, "gap_ev": {"r2scan": 4.13, "hse06": 5.158, "dielectric_dependent_pbe0": 6.029, "dielectric_dependent_pbe0_with_vibrations": 5.777}, "cations": {"Ta": {"anions_around": 6.25, "median_bond_angstrom": 2.031}, "Tm": {"anions_around": 6.235, "median_bond_angstrom": 2.232}}, "largest_force_left_ev_angstrom": 0.031, "structure_from_learned_potential": {"lattice_angstrom": [[11.122, 0.0, 0.0], [0.0, 11.122, 0.0], [0.0, 0.0, 11.122]], "sites_fractional": [["Tm", 0.3644, 0.6469, 0.4183], ["Tm", 0.4094, 0.7255, 0.8609], ["O", 0.4245, 0.3138, 0.5498], ["Ta", 0.8594, 0.0486, 0.8791], ["Tm", 0.5914, 0.0316, 0.0028], ["O", 0.6707, 0.6336, 0.7783], ["Tm", 0.8625, 0.587, 0.4573], ["Tm", 0.6803, 0.7654, 0.9576], ["O", 0.2191, 0.7388, 0.2963], ["O", 0.0416, 0.4105, 0.8988], ["Tm", 0.2938, 0.1771, 0.6074], ["O", 0.9637, 0.4816, 0.6315], ["O", 0.9429, 0.1915, 0.7843], ["Tm", 0.8581, 0.6131, 0.1258], ["O", 0.5243, 0.4012, 0.0902], ["O", 0.9133, 0.1446, 0.0242], ["O", 0.5021, 0.3778, 0.8101], ["Tm", 0.0449, 0.9841, 0.6802], ["O", 0.2543, 0.8451, 0.802], ["O", 0.0557, 0.6618, 0.069], ["Tm", 0.4629, 0.9, 0.5895], ["Tm", 0.3476, 0.3293, 0.3492], ["Tm", 0.6347, 0.4771, 0.9165], ["O", 0.224, 0.3358, 0.7001], ["O", 0.6806, 0.2493, 0.6112], ["O", 0.5063, 0.5438, 0.5265], ["O", 0.5374, 0.2827, 0.338], ["O", 0.3461, 0.2086, 0.1978], ["Tm", 0.8122, 0.8928, 0.5366], ["O", 0.4612, 0.1444, 0.9242], ["Tm", 0.8291, 0.0437, 0.1974], ["O", 0.6861, 0.6857, 0.4345], ["Ta", 0.9425, 0.3544, 0.2993], ["O", 0.3086, 0.5031, 0.2936], ["Ta", 0.0536, 0.1384, 0.4263], ["Tm", 0.4159, 0.5634, 0.1216], ["Tm", 0.1901, 0.7131, 0.6668], ["Tm", 0.8922, 0.3361, 0.9811], ["O", 0.7042, 0.135, 0.866], ["Tm", 0.1841, 0.1002, 0.1595], ["O", 0.059, 0.6812, 0.8105], ["O", 0.0596, 0.8273, 0.5708], ["Tm", 0.6664, 0.3201, 0.2006], ["Tm", 0.1161, 0.4163, 0.5479], ["Tm", 0.8798, 0.6003, 0.7657], ["Tm", 0.1134, 0.8131, 0.9513], ["O", 0.7578, 0.4358, 0.07], ["O", 0.7727, 0.9458, 0.9975], ["O", 0.646, 0.1309, 0.1602], ["O", 0.2888, 0.5847, 0.7965], ["O", 0.8466, 0.9677, 0.7258], ["O", 0.7734, 0.9343, 0.3428], ["O", 0.4697, 0.709, 0.6708], ["O", 0.8336, 0.7098, 0.6095], ["O", 0.2978, 0.7029, 0.0275], ["O", 0.9622, 0.2817, 0.4801], ["Tm", 0.4839, 0.0741, 0.2824], ["Tm", 0.1096, 0.5953, 0.2421], ["O", 0.244, 0.5571, 0.5519], ["O", 0.0385, 0.0198, 0.298], ["Tm", 0.6279, 0.8083, 0.2955], ["O", 0.5158, 0.9472, 0.4158], ["O", 0.0741, 0.2398, 0.27], ["O", 0.9775, 0.4366, 0.1555], ["O", 0.5098, 0.8861, 0.9022], ["Tm", 0.6087, 0.3779, 0.4928], ["O", 0.7119, 0.7344, 0.1415], ["O", 0.2901, 0.9898, 0.2843], ["O", 0.9387, 0.6696, 0.2965], ["O", 0.7841, 0.4306, 0.3446], ["O", 0.5119, 0.9331, 0.1573], ["O", 0.4341, 0.0671, 0.6847], ["O", 0.6425, 0.8411, 0.6092], ["O", 0.1711, 0.0478, 0.5176], ["O", 0.8371, 0.2228, 0.2592], ["O", 0.0355, 0.4797, 0.3854], ["O", 0.1921, 0.0934, 0.7495], ["Tm", 0.3414, 0.8386, 0.1689], ["Tm", 0.3826, 0.4689, 0.6756], ["O", 0.7966, 0.4086, 0.8265], ["O", 0.9408, 0.054, 0.5239], ["O", 0.2299, 0.9457, 0.0432], ["O", 0.5346, 0.6308, 0.9773], ["Tm", 0.3804, 0.2906, 0.0229], ["O", 0.3047, 0.8077, 0.5202], ["Tm", 0.5617, 0.2006, 0.7533], ["Tm", 0.8465, 0.3222, 0.6629], ["Tm", 0.1604, 0.55, 0.9376], ["Ta", 0.6348, 0.6617, 0.6089], ["O", 0.2799, 0.4483, 0.0413], ["O", 0.2, 0.2594, 0.456], ["O", 0.7294, 0.499, 0.5877], ["O", 0.0136, 0.96, 0.883], ["Tm", 0.1218, 0.2489, 0.8387], ["O", 0.8314, 0.6557, 0.9435], ["O", 0.4611, 0.7019, 0.2573], ["Tm", 0.318, 0.0195, 0.8762], ["Tm", 0.1644, 0.8807, 0.409], ["O", 0.2218, 0.1811, 0.9818]]}, "structure_after_r2scan": {"lattice_angstrom": [[11.293, -0.233, 0.17], [-0.233, 11.233, 0.307], [0.17, 0.307, 11.035]], "sites_fractional": [["Tm", 0.3706, 0.6437, 0.4262], ["Tm", 0.4052, 0.7194, 0.8792], ["O", 0.4397, 0.3057, 0.6073], ["Ta", 0.8484, 0.0555, 0.8544], ["Tm", 0.586, 0.0343, 0.9995], ["O", 0.6784, 0.6294, 0.7815], ["Tm", 0.8488, 0.5948, 0.4631], ["Tm", 0.6853, 0.7712, 0.9564], ["O", 0.2302, 0.7394, 0.3095], ["O", 0.0497, 0.3943, 0.9035], ["Tm", 0.2893, 0.1793, 0.6058], ["O", 0.9554, 0.4895, 0.6059], ["O", 0.9382, 0.1828, 0.7462], ["Tm", 0.8591, 0.6195, 0.1243], ["O", 0.5244, 0.3978, 0.0903], ["O", 0.9226, 0.1535, 0.9892], ["O", 0.4897, 0.3791, 0.8355], ["Tm", 0.0394, 0.9773, 0.6726], ["O", 0.2581, 0.8355, 0.8121], ["O", 0.0523, 0.6726, 0.0685], ["Tm", 0.4674, 0.9002, 0.5993], ["Tm", 0.2482, 0.3445, 0.2727], ["Tm", 0.6341, 0.4791, 0.9216], ["O", 0.2106, 0.3278, 0.6978], ["O", 0.6769, 0.257, 0.6106], ["O", 0.5008, 0.547, 0.5407], ["O", 0.5496, 0.2661, 0.3497], ["O", 0.3439, 0.2048, 0.1896], ["Tm", 0.7969, 0.8944, 0.5255], ["O", 0.4561, 0.1418, 0.9251], ["Tm", 0.82, 0.061, 0.1675], ["O", 0.685, 0.705, 0.4419], ["Ta", 0.9445, 0.3591, 0.2939], ["O", 0.343, 0.4977, 0.3152], ["Ta", 0.0585, 0.134, 0.4188], ["Tm", 0.4261, 0.5586, 0.1394], ["Tm", 0.2006, 0.708, 0.6772], ["Tm", 0.8927, 0.3451, 0.0002], ["O", 0.6989, 0.135, 0.8476], ["Tm", 0.1944, 0.0819, 0.1551], ["O", 0.0641, 0.667, 0.8179], ["O", 0.0795, 0.8214, 0.5843], ["Tm", 0.6632, 0.3239, 0.2029], ["Tm", 0.1159, 0.4151, 0.5453], ["Tm", 0.8844, 0.6076, 0.7651], ["Tm", 0.0994, 0.8158, 0.9415], ["O", 0.7563, 0.4561, 0.0726], ["O", 0.7652, 0.9594, 0.9976], ["O", 0.6486, 0.143, 0.1485], ["O", 0.2869, 0.5705, 0.8225], ["O", 0.8354, 0.9607, 0.7181], ["O", 0.7772, 0.9473, 0.3223], ["O", 0.467, 0.6984, 0.6903], ["O", 0.8379, 0.7179, 0.6062], ["O", 0.3029, 0.6816, 0.0535], ["O", 0.9595, 0.2768, 0.4603], ["Tm", 0.483, 0.0844, 0.2881], ["Tm", 0.1116, 0.6167, 0.2403], ["O", 0.2428, 0.5558, 0.5658], ["O", 0.0633, 0.0125, 0.3021], ["Tm", 0.6297, 0.8202, 0.2883], ["O", 0.5286, 0.9554, 0.4242], ["O", 0.0771, 0.2346, 0.255], ["O", 0.9859, 0.4527, 0.1448], ["O", 0.5016, 0.8839, 0.9159], ["Tm", 0.5868, 0.3764, 0.4968], ["O", 0.7166, 0.7371, 0.1418], ["O", 0.3048, 0.9822, 0.2813], ["O", 0.9449, 0.661, 0.3015], ["O", 0.8003, 0.4325, 0.3413], ["O", 0.5197, 0.9405, 0.1668], ["O", 0.425, 0.0621, 0.6897], ["O", 0.6391, 0.8362, 0.6234], ["O", 0.171, 0.0479, 0.5161], ["O", 0.8498, 0.2495, 0.2034], ["O", 0.0885, 0.4535, 0.3509], ["O", 0.1859, 0.0842, 0.749], ["Tm", 0.3519, 0.8355, 0.1678], ["Tm", 0.3729, 0.4655, 0.6919], ["O", 0.8043, 0.4153, 0.8324], ["O", 0.941, 0.0429, 0.5126], ["O", 0.2268, 0.9312, 0.0433], ["O", 0.5418, 0.6322, 0.9825], ["Tm", 0.3822, 0.2952, 0.0076], ["O", 0.3188, 0.8058, 0.5275], ["Tm", 0.5445, 0.2088, 0.7477], ["Tm", 0.8357, 0.3319, 0.6635], ["Tm", 0.1536, 0.5381, 0.9608], ["Ta", 0.6271, 0.6593, 0.6186], ["O", 0.2693, 0.4338, 0.0857], ["O", 0.1961, 0.261, 0.4534], ["O", 0.7149, 0.5019, 0.5861], ["O", 0.9988, 0.9584, 0.8741], ["Tm", 0.1014, 0.2251, 0.8447], ["O", 0.841, 0.6785, 0.9387], ["O", 0.4688, 0.7061, 0.2595], ["Tm", 0.3161, 0.0162, 0.8711], ["Tm", 0.1823, 0.8821, 0.4184], ["O", 0.2256, 0.1742, 0.9749]]}, "run_times": ["r²SCAN and HSE06 on the channel's crystal in our DFT code (4 atoms): 11 s on 16 vCPUs (Intel Xeon).", "melt, quench and vibrations of the glass with PET-MAD, 6 runs (99 atoms): 2,076 to 2,192 s each on 4 vCPUs (AMD EPYC).", "r²SCAN relaxation of the glass in our DFT code, 6 runs (99 atoms): 139 to 626 s each on 16 vCPUs (Intel Xeon).", "levels of the glass in our DFT code, once with HSE06 and twice with dielectric-dependent PBE0, 6 runs (99 atoms): 319 to 425 s each on 16 vCPUs (Intel Xeon).", "melt and quench of the insulator on the channel with PET-MAD, 10 runs (281 atoms): 775 to 2,144 s each on 16 vCPUs (AMD EPYC, Intel Xeon).", "r²SCAN relaxation of the stack in our DFT code, 10 runs (371 atoms): 350 to 1,173 s each on 16 vCPUs (AMD EPYC, Intel Xeon)."]}